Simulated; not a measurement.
{"formula": "Mg2CoIn3", "space_group": "P6_3/mmc", "property": "magnetic moments under pressure", "method": {"name": "r²SCAN, from cells of slightly less and more volume with the shape and atoms relaxed, at 0 K", "program": "dft", "known_error": "In our tests of r²SCAN on three strongly magnetic metals, the net moment's fall with pressure was within 12% of the measured one in two of them, but three times too small in YFe₂, and in 29 crystals whose d ln m/d ln V was 1 or more, another meta-GGA found no magnetic order in half, and typically differed by a factor of two in the rest."}, "notes": ["The remaining notes are on the crystal's structure and ground state.", "r²SCAN puts the magnetic metals Cr, Fe and Co too low in energy beside many of their compounds, so one that has been made can seem unstable, most of all where that element is among its competing phases.", "r²SCAN can give a metal moments that are too large, or that the real one lacks, and can choose the wrong order."], "caution": "Some of these results are doubtful; see the notes after them.", "structure": {"cell": {"a": 5.872, "c": 8.368}, "sites": [["Mg", "4f", "1/3", "2/3", 0.0576], ["Co", "2a", 0, 0, 0], ["In", "6h", 0.8344, 0.6688, 0.25]], "relaxed_in": "r²SCAN", "starting_structure": "a guess, made by putting other elements into a known structure and scaling its cell"}, "values": {"log_moment_slope_with_log_volume": 2.12, "hydrostatic_bulk_modulus_GPa": 57.6}, "ground_state": {"method": "r²SCAN", "program": "dft", "energy_above_hull_meV_per_atom": 198, "magnetic_order": "antiferromagnetic"}, "notes_on_the_results": {"notes": ["With 2% less and more volume (steps of 0.02 in ln V), and the shape and atoms relaxed, in the same magnetic order, the pressure changes by +1.21 and −1.09 GPa, which is a bulk modulus of 57.6 GPa. Each 1% of volume changes a by 0.37% and c by 0.26%.", "The integral of the spin density's size, which is 0.29 μB per atom, changes by −4.44% when squeezed and by +4.05% when stretched, so d ln m/d ln V is 2.12.", "Its elastic constants didn't settle whether the structure is mechanically stable, and these results are for it with its symmetry kept.", "The remaining notes are on the crystal's structure and ground state.", "In its magnetic order, a distortion strains the crystal by up to 0.6% and shifts atoms by up to 0.02 Å, which is averaged out in the structure that is given."]}, "run_times": {"this_property": ["r²SCAN relaxation in a fixed cell, 8 runs (24 atoms, 200 k-points, spin-polarised): from 43 s (2 steps) to 3.2 min (4 steps) on 16 vCPUs, summing to 14 min."]}}